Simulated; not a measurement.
{"formula": "Ba2Au7Sn", "space_group": "P-4m2", "property": "Mössbauer parameters", "of": {"nucleus": "119Sn"}, "method": {"name": "r²SCAN", "program": "dft", "known_error": "In our tests its isomer shifts missed 27 measured ones by 0.12 mm/s on average, and its splittings were typically a quarter off, and too large for tin(II)."}, "notes": ["The parameters are for atoms at rest. Velocities are for the γ ray of 23.87 keV. The splitting has the sign of eQVzz, for the excited level's tabulated quadrupole moment Q of −132 mb (Stone, IAEA, INDC(NDS)-0833, 2021).", "The isomer shift is against CaSnO₃ or SnO₂, from the density at the nucleus by a straight line that is fitted to the measured shifts of 27 sites. How well it ranks similar crystals hasn't been tested.", "Spin–orbit coupling is left out, which can move the gradients at and beside Au and Sn. In our tests it moved some heavy elements' by next to nothing, and Bi's in Bi₂Se₃ by over half."], "structure": {"cell": {"a": 4.549, "c": 11.967}, "sites": [["Ba", "2g", 0, 0.5, 0.2371], ["Au", "1a", 0, 0, 0], ["Au", "1b", 0.5, 0.5, 0], ["Au", "1c", 0.5, 0.5, 0.5], ["Au", "2g", 0, 0.5, 0.6379], ["Au", "2g", 0, 0.5, 0.863], ["Sn", "1d", 0, 0, 0.5]], "relaxed_in": "r²SCAN", "starting_structure": "a calculated one from the Alexandria database"}, "values": {"sites": {"Sn": {"isomer_shift_mm_per_s": 2.21, "quadrupole_splitting_mm_per_s": 1.17, "Vzz_1e21_V_per_m2": -14.1, "asymmetry": 0, "Vzz_axis": "along c"}}}, "ground_state": {"method": "r²SCAN", "program": "dft", "energy_above_hull_meV_per_atom": 41, "magnetic_order": "none"}, "notes_on_the_results": {"notes": ["By Löwdin's projections, Sn's valence shell holds 1.63 s and 2.85 p electrons, of which the p orbital along the axis of Vzz holds 1.03 electrons, and the two across it 0.91 each on average. These counts move charge from anions to cations, so they compare only between sites with like neighbours, and to about 0.03 electron. In our tests an imbalance of under 0.2 electron followed the gradient poorly. In a few test crystals an s electron was worth about +3.6 mm/s of shift, and a p electron −0.4."]}, "run_times": {"this_property": ["r²SCAN single point with electric field gradients, 2 runs (10 atoms): 19 s (768 k-points) and 35 s (1,620 k-points) on 16 vCPUs (AMD EPYC).", "r²SCAN single point (10 atoms, 384 k-points): 51 s on 4 vCPUs (AMD EPYC).", "Together these used 18 vCPU-minutes."]}}